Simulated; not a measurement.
{"formula": "LaMn2Ge2", "space_group": "I4/mmm", "property": "altermagnetism and spin splitting", "method": {"name": "r²SCAN", "program": "dft", "known_error": "Its classing of a given order agreed with a second analysis for all 137 antiferromagnets in our tests, so it is as sure as the calculated order and structure."}, "notes": ["These values belong to the calculated collinear order, which may well not be the real one, and another order would have others.", "In the calculated order, spins are opposed in all of the Mn–Mn pairs at 2.99 Å and in none at 4.23 Å. The real crystal's pattern can be another.", "The remaining notes are on the crystal's structure and ground state.", "r²SCAN can give a metal moments that are too large, or that the real one lacks, and can choose the wrong order.", "r²SCAN's large moments on Mn made several metals' volumes over 5% too large in our tests."], "caution": "The crystal's structure or ground state is in some doubt; see the notes after the results.", "values": {"is_altermagnet": false, "largest_spin_moment_within_a_sphere_μB": 3.72}, "measured": ["Measured: ordered moment 3.13 μB (for Mn, roughly, the total of in-plane spiral and ferromagnetic components, at 28 K, by neutron diffraction, on a powder).", "Measured: ordered moment 3 μB (for Mn, 2 K, neutron diffraction)."], "structure": {"cell": {"a": 4.235, "c": 11.003}, "sites": [["La", "2a", 0, 0, 0], ["Mn", "4d", 0, 0.5, 0.25], ["Ge", "4e", 0, 0, 0.3798]], "relaxed_in": "r²SCAN", "starting_structure": "a calculated one from the Materials Project"}, "ground_state": {"method": "r²SCAN", "program": "dft", "energy_above_hull_meV_per_atom": 0, "magnetic_order": "antiferromagnetic"}, "notes_on_the_results": {"notes": ["It isn't an altermagnet, since a translation takes one spin's atoms to the other's, which makes the two spins' bands the same at every k-point. None of the orders that were searched is one.", "The remaining notes are on the crystal's structure and ground state.", "In its magnetic order, a distortion shifts atoms by up to 0.03 Å, which is averaged out in the structure that is given."]}}